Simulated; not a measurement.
{"formula": "ZrNi", "space_group": "Cmcm", "property": "the elastic constants, and the bulk, shear and Young's moduli, in a hybrid", "method": {"name": "small strains in a hybrid, starting from the crystal as relaxed in PBE0", "program": "dft", "run_in": "PBE0", "in_general": "The crystal is strained slightly along each independent direction, in the hybrid that relaxed it and its own magnetic order. Each cell's atoms are relaxed on a coarse k-mesh, and r²SCAN's change of stress on a fine one corrects for that, except in a magnetic or correlated insulator, or where a strain nearly closes r²SCAN's gap. The moduli are Hill's means at 0 K. The DFT code relaxes the crystal and each strained cell's atoms, and gives the stresses. Our own scripts combine them and fit the constants.", "caveats": ["Those differ slightly, which adds to the error of any difference between the runs, and can by itself fail a check."]}, "caution": "Some of these results are doubtful; see the notes after them.", "values": {"bulk_modulus_in_GPa": 150, "shear_modulus_in_GPa": null, "Young's_modulus_in_GPa": null}, "structure": {"cell": {"a": 3.226, "b": 10.053, "c": 4.054}, "sites": [["Zr", "4c", 0, 0.1371, 0.25], ["Ni", "4c", 0, 0.4167, 0.25]], "relaxed_in": "PBE0", "starting_structure": "a measured one from the Crystallography Open Database"}, "notes_on_the_results": {"notes": ["There are no reliable elastic constants in PBE0. The stiffness against some strain depends too strongly on the k-mesh. With 576 k-points on the coarse mesh in place of 384, the bulk and shear moduli are 150 and 39.5 GPa, and single strains' stiffnesses move by up to 87%.", "A linear fit to the stresses all the same gives, in GPa, C₁₁ = 220, C₁₂ = 94.5, C₁₃ = 127, C₂₂ = 217, C₂₃ = 126, C₃₃ = 222, C₄₄ = 108, C₅₅ = 72.4, C₆₆ = 3.4 (atoms relaxed under strains of about 2%, x along a and y in the plane of a and b). Hill's mean of those gives a bulk modulus of 150 GPa and a shear modulus of 35.6 GPa. These numbers may be far off, and don't count as results.", "Of them, the bulk modulus does hold on both meshes."], "on_the_method": {"caveats": ["There are no reliable elastic constants in PBE0. The stiffness against some strain depends too strongly on the k-mesh. With 576 k-points on the coarse mesh in place of 384, the bulk and shear moduli are 150 and 39.5 GPa, and single strains' stiffnesses move by up to 87%."]}}, "run_times": {"this_calculation": ["r²SCAN relaxation in a fixed cell for the elastic constants, 7 runs (4 atoms, 9,522 k-points): from 82 s to 3.6 min (both of those: 4 steps) on 16 vCPUs, summing to 17 min.", "PBE0 relaxation in a fixed cell for the elastic constants, 6 runs (4 atoms, 384 k-points): from 2.7 min (5 steps) to 7.2 min (4 steps) on 16 vCPUs, summing to 26 min.", "r²SCAN single point for the elastic constants, 12 runs (4 atoms): from 6 s (384 k-points) to 10 s (576 k-points) on 4 vCPUs, summing to 94 s.", "r²SCAN single point for the elastic constants, 6 runs (4 atoms, 9,522 k-points): 19 to 53 s each on 16 vCPUs, summing to 3.2 min.", "PBE0 single point for the elastic constants, 6 runs (4 atoms, 576 k-points): 81 s to 2.4 min each on 16 vCPUs, summing to 11 min.", "Together these used 15 vCPU-hours."]}}